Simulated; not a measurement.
{"formula": "MgAuAl3", "space_group": "I4mm", "property": "relaxed structure and formation energy", "method": {"name": "r²SCAN", "program": "our DFT code", "known_error": "On alloys and other crystals with few anions or none in our tests, it missed measured formation enthalpies by 0.05 eV per atom and volumes by 1.5% on average. Its competing phases and elements may have used any of our builds. Put on one zero, their energies agreed within 0.13 meV per atom in nine of ten, but about one magnetic run in fifty ended in another state."}, "notes": ["A learned potential took the relaxation's first steps, and DFT finished it. No distortion of lower symmetry was looked for, except any that an order of spins or orbitals brings, so the crystal may be unstable against one.", "The values with spin–orbit coupling rest on a further run, with no atom moved. All the others leave it out. In our tests on six compounds, our DFT code and VASP differed by 0.01 eV per atom on average in the coupling's effect on the formation energy.", "The hull is built from a list of measured and predicted phases of these elements, in the same method. Most of those were relaxed by a learned potential and then loosely by DFT, which in a few left the potential's cell as it was.", "In our tests the cohesive energies of 22 transition metals missed by 0.4 eV per atom on average, and a compound carries its elements' errors in proportion.", "The states at the Fermi level are averaged over about 0.1 eV.", "A label such as Al1 counts that element's sites, in the structure's order.", "The formation energy is relative to hcp Mg, fcc Au and fcc Al.", "Our list of phases has no other structure of this formula, so none was compared."], "structure": {"cell": {"a": 3.948, "c": 12.024}, "sites": [["Mg", "2a", 0, 0, 0], ["Au", "2a", 0, 0, 0.4276], ["Al", "2a", 0, 0, 0.6344], ["Al", "4b", 0, 0.5, 0.2829]], "relaxed_in": "r²SCAN", "before_relaxation": {"source": "a guess, made by putting other elements into another crystal's structure, and relaxing or resizing it with learned potentials", "space_group": "I4mm", "cell": {"a": 3.961, "c": 11.92}, "sites": [["Mg", "2a", 0, 0, 0], ["Au", "2a", 0, 0, 0.418], ["Al", "2a", 0, 0, 0.6261], ["Al", "4b", 0, 0.5, 0.2734]]}}, "values": {"formation_energy_eV_per_atom": -0.25, "energy_above_hull_meV_per_atom": 70, "cohesive_energy_eV_per_atom": 3.43, "band_gap_eV": 0.0, "states_at_fermi_level_per_eV_per_atom": 0.22, "unenhanced_sommerfeld_coefficient_mJ_per_K2_per_mol_of_atoms": 0.52, "density_g_per_cm3": 5.36, "volume_Å3_per_atom": 18.74, "magnetic_order": "none", "formation_energy_with_spin_orbit_eV_per_atom": -0.269, "band_gap_with_spin_orbit_eV": 0.0, "states_at_fermi_level_with_spin_orbit_per_eV_per_atom": 0.22, "dimensions_of_bonding": 3, "is_polar": true, "nearest_neighbours_Å": {"Au–Al": 2.49, "Mg–Au": 2.92}, "neighbours": {"Mg": "4 Au at 2.92 Å and 8 Al (4 at 3.23 and 4 at 3.27 Å)", "Au": "5 Al (1 at 2.49 and 4 at 2.63 Å) and 4 Mg at 2.92 Å", "Al1": "1 Au at 2.49 Å, 4 Al at 2.66 Å and 4 Mg at 3.23 Å", "Al2": "2 Au at 2.63 Å, 6 Al (2 at 2.66 and 4 at 2.79 Å) and 2 Mg at 3.27 Å"}, "shortest_distances_of_other_pairs_Å": {"Mg–Mg": 3.95, "Au–Au": 3.95}, "lowest_mixture_of_other_formulas": [{"formula": "MgAuAl2", "space_group": "Cmcm", "share_of_atoms": 0.8, "formation_energy_eV_per_atom": -0.399, "structure_is_by_analogy": true}, {"formula": "Al", "share_of_atoms": 0.2}], "energy_above_that_mixture_meV_per_atom": 70}, "notes_on_the_results": {"notes": ["The relaxed crystal is itself among the listed phases, one built by analogy with a form of CaAuAl₃.", "No moments survive from a start with parallel spins."]}, "run_times": {"relaxation_and_ground_state": ["The learned potential PET-MAD, first guess at the structure, which DFT may not use (5 atoms): 11 s on 4 vCPUs (AMD EPYC).", "Our DFT code, r²SCAN single point, 4 runs (5 atoms): from 4 s (400 k-points, light settings) to 11 s (100 k-points, spin-polarised) on 4 vCPUs (Intel Xeon), summing to 29 s.", "Our DFT code, r²SCAN relaxation, 2 runs (5 atoms): 9 s (400 k-points, 7 steps) and 13 s (972 k-points, 4 steps) on 4 vCPUs (Intel Xeon).", "Our DFT code, r²SCAN single point with band energies (5 atoms, 512 k-points, bands at 210 k-points): 11 s on 4 vCPUs (Intel Xeon).", "Our DFT code, r²SCAN single point with density of states (5 atoms, 243 k-points, 1,944-point k-mesh for the density of states): 7 s on 4 vCPUs (Intel Xeon).", "Our DFT code, r²SCAN+SOC single point with density of states (5 atoms, 243 k-points, 1,944-point k-mesh for the density of states): 10 s on 16 vCPUs (Intel Xeon).", "Together these used 8.0 vCPU-minutes."]}}